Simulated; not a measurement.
{"material": "amorphous SiO₂/largely crystalline HfO₂ with an oxide layer of 50% Dy and 50% Ra", "family": "dipole layers between amorphous silica and largely crystalline hafnia", "design": {"dopant": "Dy", "codopant": "Ra", "share": 50}, "added_cations_1e14_per_cm2": {"Dy": 3.63, "Ra": 3.63}, "method": "Learned potentials made this structure. NEP89 quenched the two films, and PET-MAD relaxed them, and then, with every mass set to 25 u, melted the middle of the stack at 5000 K, held it at 3200 K for 4.5 ps, cooled it to 1400 K in 9 ps and then to 100 K, and relaxed it. r²SCAN in our DFT code at 500 eV (PAW, Γ point, dipole correction) then relaxed it for up to 12 steps, towards 0.12 eV/Å. Atoms tagged 0 stayed where the potentials put them, and those tagged 2 moved as one body. The undoped stacks' and crystalline oxides' values were calculated beforehand in our DFT code, with the same PAW files. A threshold shift is the vacuum step of a blank, which is the same stack with a layer of HfO₂, less this stack's. The learned potential is poor for open 4f shells, so it melted Y in place of Dy, and only the DFT relaxation tells the two apart. There Dy is trivalent, with its 4f electrons held in the core, so their levels are left out of the gap.", "check_against_measurements": "This method missed its check: for six elements, differences between mean shifts were 0.32 V off, where 0.25 was allowed and predicting no change gives 0.44. That supports a large change's direction, and not its size. The other quantities are unchecked. Measured with Dy alone, in other stacks: about −0.25 V from a 1 nm cap, of which an unknown share reached the interface (Van Elshocht et al., Journal of Vacuum Science and Technology B 27, 209, 2009). No measured shift was compared for Ra.", "limits": "There is no silicon channel, gate metal or fixed charge, and the layer was put at the interface by hand. The potentials have no explicit long-range electrostatics. PET-MAD's energies favour large dipoles more than r²SCAN's do, so it probably exaggerates differences between layers. The slab's free faces can set its gap. The melt's height is fixed by an assumed volume for each oxide, which the added thickness mostly repeats.", "note": "This is one small glass. Its step scatters from glass to glass by 0.6 to 1.2 V, depending on the layer, so only the mean of many is a prediction. A state's shares are as our DFT code divides it among the atoms, and another division would give other shares.", "caution": "Some of these results are doubtful; see the notes after them.", "zero_of_the_shifts": "The blank only adds HfO₂ to HfO₂, which should shift nothing, yet its vacuum step lies 0.26 ± 0.05 V from that of the stack with no layer, for an unknown cause. So the zero of these shifts is unsure by about that much, and those from the blank were mostly more negative than the measured ones.", "threshold_shift_of_all_cells_V": {"mean": -0.805, "standard_error": 0.084, "cells": 126, "mean_from_the_stack_with_no_layer": -0.534}, "r2SCAN": {"vacuum_step_hafnia_less_silica_eV": -1.333, "slab_gap_eV": 4.006, "highest_filled_state_shares": {"O": 0.95, "Si": 0.04, "Hf": 0.0, "Dy": 0.0, "Ra": 0.01}, "lowest_empty_state_shares": {"O": 0.39, "Si": 0.0, "Hf": 0.6, "Dy": 0.0, "Ra": 0.0}, "threshold_shift_V": 0.043, "largest_force_left_eV_per_angstrom": 0.748, "dopants": {"Dy": {"effective_coordination_number": 4.74, "oxygen_bond_angstrom": 2.228, "share_of_its_oxygens_on_Si": 0.5, "share_of_its_oxygens_on_Hf": 0.38}, "Ra": {"effective_coordination_number": 5.46, "oxygen_bond_angstrom": 2.791, "share_of_its_oxygens_on_Si": 0.47, "share_of_its_oxygens_on_Hf": 0.47}}, "Si_O_Si_bridges": 43, "oxygens_on_one_Si": 10, "O_O_bonds": 0}, "structure_from_the_learned_potentials": {"cell_angstrom": [10.5, 10.5, 30.0], "elements": "O O O Si O Si Si Si Si O O O Si O O Si O O Si O Si O O Si O Si O Si O Si O O O O O Si O O Si O Si O O O O O O Si O O O O O O O Si O Si Si Si Si O Si O O O O O Si O O O O Hf O Hf Hf O O O O O O O O O Hf Hf O O O Hf O Hf O O O O Hf O Hf O O O Hf O Hf Hf O O O O Hf Hf Hf O Hf Hf O Hf O O O Hf Hf Hf O O O Hf O Hf O O O O O O O O Hf O O O O O O O Dy Ra Ra Dy O Dy O Ra O O O O Ra Dy", "tags": "101001111001011111000011000010001111110101010010000100011110101101010100221221221222211121211122222122112111212212211112111122121221112121111222111111111111111111", "positions_angstrom": [[2.34, 8.75, 14.098], [8.64, 5.703, 7.756], [2.539, 9.95, 9.336], [5.654, 4.928, 6.946], [6.681, 10.021, 9.056], [6.126, 1.015, 9.355], [1.704, 8.02, 15.413], [2.26, 9.995, 13.048], [1.634, 4.83, 9.442], [6.353, 4.644, 8.393], [8.553, 8.902, 7.638], [0.965, 10.001, 12.033], [1.719, 0.686, 8.737], [5.383, 6.499, 10.3], [9.693, 8.107, 12.207], [10.369, 9.034, 11.146], [5.032, 0.782, 10.525], [10.277, 1.418, 14.661], [2.967, 1.622, 6.168], [2.766, 3.223, 5.857], [8.082, 9.222, 9.135], [2.188, 3.916, 8.226], [7.63, 7.798, 9.823], [0.508, 2.574, 11.048], [8.873, 7.211, 5.609], [7.969, 4.474, 8.603], [9.904, 9.843, 5.597], [2.728, 4.519, 6.81], [7.288, 3.358, 12.398], [0.227, 0.651, 6.138], [0.451, 7.987, 6.978], [4.494, 1.259, 5.674], [9.454, 2.266, 11.363], [9.252, 9.819, 10.15], [8.296, 4.35, 10.164], [2.321, 8.391, 9.555], [1.239, 1.582, 10.016], [7.03, 6.734, 12.272], [8.563, 2.838, 6.215], [1.196, 2.739, 12.545], [8.208, 5.837, 6.185], [7.232, 1.972, 10.052], [2.876, 1.287, 7.762], [6.109, 0.408, 13.06], [8.455, 3.114, 7.829], [5.592, 3.574, 6.081], [1.607, 6.434, 14.965], [9.53, 8.482, 6.424], [0.432, 0.506, 7.754], [6.58, 5.996, 6.138], [1.726, 0.815, 5.476], [0.78, 8.27, 10.02], [4.114, 5.325, 7.072], [0.811, 6.047, 8.765], [7.326, 1.817, 5.8], [6.524, 7.505, 10.958], [5.821, 8.88, 11.45], [5.2, 10.329, 11.878], [3.919, 6.387, 10.956], [1.43, 6.865, 7.513], [1.123, 2.021, 14.052], [1.761, 5.754, 6.362], [8.018, 2.98, 11.017], [0.639, 4.062, 10.437], [8.563, 4.352, 5.529], [4.092, 5.963, 12.516], [5.712, 1.647, 7.913], [3.191, 7.81, 10.776], [5.797, 2.002, 6.342], [0.286, 8.712, 15.812], [2.737, 7.598, 8.143], [9.898, 2.016, 5.834], [8.183, 3.063, 22.711], [9.657, 10.062, 24.095], [4.266, 1.327, 20.625], [9.659, 3.062, 24.096], [1.82, 8.312, 22.992], [6.661, 6.274, 18.811], [0.453, 4.81, 24.463], [2.933, 6.562, 22.708], [9.538, 1.334, 20.323], [5.654, 6.564, 22.514], [8.512, 1.313, 24.524], [3.26, 4.812, 24.522], [8.181, 6.565, 22.712], [1.677, 3.139, 19.058], [5.451, 2.941, 20.28], [2.531, 8.314, 18.81], [0.452, 8.313, 24.466], [6.789, 4.764, 20.897], [5.652, 10.062, 22.514], [5.548, 10.212, 20.39], [7.111, 5.666, 14.948], [0.072, 6.604, 20.424], [0.406, 3.061, 22.508], [5.701, 1.312, 24.471], [2.935, 3.062, 22.707], [8.512, 8.314, 24.524], [4.406, 3.061, 24.098], [6.465, 8.287, 20.653], [7.07, 1.313, 22.999], [3.259, 1.313, 24.521], [2.661, 8.162, 16.761], [1.364, 10.06, 18.774], [7.071, 4.813, 22.998], [9.366, 9.903, 18.6], [5.505, 6.408, 20.432], [0.07, 10.009, 20.376], [0.404, 10.061, 22.509], [4.329, 4.667, 20.444], [0.404, 6.563, 22.509], [8.513, 4.815, 24.523], [7.996, 8.358, 18.779], [7.068, 8.314, 23.001], [1.822, 4.81, 22.992], [1.518, 1.254, 20.816], [2.768, 4.907, 19.197], [2.766, 1.236, 19.138], [9.491, 4.842, 20.802], [4.404, 10.062, 24.099], [1.55, 8.314, 20.741], [6.917, 3.08, 18.826], [2.222, 0.837, 14.007], [8.107, 4.786, 19.338], [1.821, 1.313, 22.992], [9.657, 6.563, 24.095], [9.425, 8.305, 20.571], [5.701, 4.812, 24.468], [9.469, 3.399, 18.715], [4.404, 6.561, 24.098], [5.656, 3.061, 22.514], [8.147, 1.355, 18.819], [7.556, 8.186, 16.933], [4.204, 2.693, 18.521], [3.259, 8.312, 24.52], [3.946, 6.903, 19.253], [0.452, 1.313, 24.463], [6.809, 1.347, 20.83], [1.52, 4.898, 20.875], [6.833, 10.22, 18.843], [0.189, 3.099, 20.411], [2.932, 10.062, 22.708], [8.181, 10.063, 22.711], [5.7, 8.312, 24.473], [2.896, 4.848, 17.201], [2.922, 5.252, 10.348], [4.36, 4.135, 14.616], [8.776, 1.363, 16.96], [0.195, 0.216, 16.799], [8.372, 7.953, 14.216], [0.128, 4.947, 16.724], [6.111, 5.031, 13.238], [1.38, 6.49, 18.816], [3.448, 2.968, 16.414], [2.181, 1.325, 17.114], [5.39, 6.753, 16.521], [1.655, 3.285, 14.957], [9.204, 6.452, 18.757], [3.928, 9.772, 19.185], [3.648, 10.086, 12.284], [7.687, 1.751, 14.491], [2.603, 4.916, 13.714]]}, "structure_after_r2SCAN": {"cell_angstrom": [10.5, 10.5, 30.0], "elements": "O O O Si O Si Si Si Si O O O Si O O Si O O Si O Si O O Si O Si O Si O Si O O O O O Si O O Si O Si O O O O O O Si O O O O O O O Si O Si Si Si Si O Si O O O O O Si O O O O Hf O Hf Hf O O O O O O O O O Hf Hf O O O Hf O Hf O O O O Hf O Hf O O O Hf O Hf Hf O O O O Hf Hf Hf O Hf Hf O Hf O O O Hf Hf Hf O O O Hf O Hf O O O O O O O O Hf O O O O O O O Dy Ra Ra Dy O Dy O Ra O O O O Ra Dy", "tags": "101001111001011111000011000010001111110101010010000100011110101101010100221221221222211121211122222122112111212212211112111122121221112121111222111111111111111111", "positions_angstrom": [[2.099, 8.734, 13.882], [8.64, 5.703, 7.756], [2.513, 9.938, 9.336], [5.654, 4.928, 6.946], [6.681, 10.021, 9.056], [6.093, 0.995, 9.339], [1.368, 7.815, 14.998], [2.126, 10.055, 12.953], [1.609, 4.82, 9.439], [6.353, 4.644, 8.393], [8.553, 8.902, 7.638], [0.896, 10.104, 11.882], [1.719, 0.686, 8.737], [5.319, 6.47, 10.376], [9.578, 8.25, 12.227], [10.319, 9.059, 11.116], [4.981, 0.77, 10.492], [9.92, 1.225, 14.38], [2.967, 1.622, 6.168], [2.766, 3.223, 5.857], [8.082, 9.222, 9.135], [2.188, 3.916, 8.226], [7.586, 7.809, 9.859], [0.434, 2.554, 10.949], [8.873, 7.211, 5.609], [7.969, 4.474, 8.603], [9.904, 9.843, 5.597], [2.728, 4.519, 6.81], [7.235, 3.319, 12.297], [0.227, 0.651, 6.138], [0.451, 7.987, 6.978], [4.494, 1.259, 5.674], [9.401, 2.183, 11.186], [9.244, 9.853, 10.097], [8.287, 4.354, 10.159], [2.282, 8.381, 9.557], [1.269, 1.619, 9.967], [6.923, 6.755, 12.353], [8.563, 2.838, 6.215], [1.048, 2.685, 12.456], [8.208, 5.837, 6.185], [7.169, 1.986, 9.985], [2.876, 1.287, 7.762], [6.008, 0.388, 13.055], [8.455, 3.114, 7.829], [5.592, 3.574, 6.081], [1.337, 6.277, 14.457], [9.53, 8.482, 6.424], [0.432, 0.506, 7.754], [6.58, 5.996, 6.138], [1.726, 0.815, 5.476], [0.739, 8.248, 10.02], [4.114, 5.325, 7.072], [0.811, 6.047, 8.765], [7.326, 1.817, 5.8], [6.471, 7.499, 10.992], [5.746, 8.879, 11.46], [5.109, 10.342, 11.858], [3.844, 6.389, 11.034], [1.43, 6.865, 7.513], [0.768, 1.94, 13.942], [1.761, 5.754, 6.362], [7.986, 2.946, 10.953], [0.576, 4.058, 10.386], [8.563, 4.352, 5.529], [3.985, 5.931, 12.576], [5.712, 1.647, 7.913], [3.143, 7.809, 10.79], [5.797, 2.002, 6.342], [-0.093, 8.416, 15.409], [2.737, 7.598, 8.143], [9.898, 2.016, 5.834], [7.548, 2.643, 22.232], [9.022, 9.642, 23.616], [3.694, 0.938, 20.242], [9.023, 2.642, 23.616], [1.184, 7.892, 22.513], [6.12, 5.898, 18.361], [-0.183, 4.39, 23.984], [2.297, 6.142, 22.229], [8.987, 0.979, 19.796], [5.018, 6.144, 22.035], [7.876, 0.893, 24.045], [2.625, 4.392, 24.043], [7.546, 6.145, 22.233], [1.336, 2.75, 18.67], [4.904, 2.504, 19.76], [1.957, 7.939, 18.375], [-0.183, 7.892, 23.987], [6.208, 4.317, 20.407], [5.017, 9.642, 22.035], [4.942, 9.785, 19.939], [6.986, 4.9, 14.913], [-0.525, 6.205, 19.949], [-0.229, 2.641, 22.028], [5.065, 0.891, 23.992], [2.299, 2.642, 22.228], [7.877, 7.894, 24.045], [3.771, 2.641, 23.619], [5.854, 7.866, 20.232], [6.434, 0.893, 22.52], [2.624, 0.893, 24.042], [2.276, 7.845, 16.375], [0.795, 9.66, 18.318], [6.436, 4.393, 22.519], [8.783, 9.457, 18.209], [4.944, 5.96, 19.953], [-0.508, 9.607, 19.917], [-0.232, 9.641, 22.03], [3.762, 4.217, 19.857], [-0.231, 6.142, 22.03], [7.878, 4.394, 24.044], [7.418, 7.893, 18.336], [6.432, 7.893, 22.522], [1.186, 4.39, 22.513], [0.926, 0.829, 20.349], [2.174, 4.632, 18.697], [2.25, 0.807, 18.694], [8.883, 4.424, 20.347], [3.768, 9.641, 23.62], [0.942, 7.91, 20.294], [6.477, 2.629, 18.361], [2.015, 0.867, 13.952], [7.593, 4.358, 18.848], [1.185, 0.892, 22.512], [9.022, 6.142, 23.616], [8.831, 7.893, 20.165], [5.066, 4.391, 23.989], [9.104, 3.184, 18.148], [3.769, 6.14, 23.619], [5.02, 2.641, 22.034], [7.545, 0.804, 18.396], [7.169, 7.744, 16.456], [3.879, 1.989, 17.988], [2.624, 7.892, 24.041], [3.35, 6.554, 18.899], [-0.184, 0.893, 23.984], [6.239, 0.891, 20.341], [0.898, 4.538, 20.394], [6.213, 9.731, 18.366], [-0.319, 2.736, 19.854], [2.296, 9.642, 22.229], [7.545, 9.643, 22.232], [5.064, 7.892, 23.994], [2.784, 4.509, 16.859], [2.848, 5.229, 10.424], [4.062, 3.81, 14.317], [8.219, 0.835, 16.565], [-0.276, -0.076, 16.391], [7.864, 8.704, 13.938], [-0.904, 5.345, 15.901], [6.034, 4.905, 13.106], [0.78, 6.162, 18.295], [3.009, 2.58, 16.017], [1.653, 0.954, 16.719], [4.81, 6.319, 16.079], [1.176, 3.245, 14.832], [8.633, 6.09, 18.323], [3.342, 9.37, 18.788], [3.56, 10.148, 12.275], [7.058, 2.122, 14.681], [2.342, 4.644, 13.397]]}, "notes_on_the_results": {"known_limit": "Where our DFT code holds a lanthanide's 4f shell in the core, it uses pslibrary's PAW files with an added f projector. That projector was set by agreement with VASP, so a repeat in VASP isn't wholly independent. "}, "run_times": ["melt and quench of 2 cells with the learned potential PET-MAD, 64 runs (162 atoms): 3,016 to 5,166 s each on 4 vCPUs (AMD EPYC, Intel Xeon).", "r²SCAN relaxation in our DFT code, 126 runs (162 atoms): 286 to 3,027 s each on 16 vCPUs (AMD EPYC, Intel Xeon).", "HSE06 single point in our DFT code, 4 runs (162 atoms): 567 to 840 s each on 16 vCPUs (AMD EPYC)."]}